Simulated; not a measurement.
{"formula": "BaCa2S3", "space_group": "P-3m1", "property": "band gap", "method": {"name": "HSE06, without phonons or spin–orbit coupling, but for the values that name the coupling", "program": "dft", "known_error": "In our tests on 150 semiconductors to which it gave 1 to 4 eV, HSE06 missed the measured gap by 0.3 eV on average, and was up to about 1 eV too narrow in ionic ones."}, "values": {"band_gap_eV": 3.0, "gap_type": "indirect", "valence_top_at": "Γ", "conduction_bottom_at": "M", "least_direct_gap_eV": 3.6, "least_direct_gap_at": "M", "band_gap_with_spin_orbit_eV": 2.98}, "structure": {"cell": {"a": 4.168, "c": 10.311}, "sites": [["Ba", "1a", 0, 0, 0], ["Ca", "2d", "1/3", "2/3", 0.3456], ["S", "1b", 0, 0, 0.5], ["S", "2d", "1/3", "2/3", 0.8081]], "relaxed_in": "r²SCAN+rVV10", "starting_structure": "a calculated one from the Open Quantum Materials Database"}, "ground_state": {"method": "r²SCAN+rVV10", "program": "dft", "energy_above_hull_meV_per_atom": 46, "band_gap_eV": 2.39, "magnetic_order": "none"}, "notes_on_the_results": {"notes": ["The gap with spin–orbit coupling is HSE06's, less the 0.02 eV that the coupling takes from the gap in r²SCAN on this structure."]}, "run_times": {"this_property": ["HSE06 single point (6 atoms, 72 k-points): 8 s on 16 vCPUs (AMD EPYC).", "r²SCAN single point, 2 runs (6 atoms): 5 s (72 k-points) and 6 s (243 k-points) on 4 vCPUs (AMD EPYC).", "r²SCAN single point with band energies, 2 runs (6 atoms, 72 k-points): 6 s (bands at 11 k-points) and 8 s (bands at 58 k-points) on 4 vCPUs (AMD EPYC).", "r²SCAN+SOC single point with band energies (6 atoms, 72 k-points, with a search for the band edges over many further k-points): 7 s on 16 vCPUs (AMD EPYC).", "Together these used 5.7 vCPU-minutes.", "Of these, the runs added for a study of the band edges with spin–orbit coupling (methods run: r²SCAN, r²SCAN+SOC) used 3.5 vCPU-minutes.", "A calculation may also rest on runs that weren't added for it."]}}